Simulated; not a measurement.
{"formula": "Ba2AgF6", "space_group": "Cmce", "property": "band gap and magnetic moments under pressure", "method": {"name": "r²SCAN, from cells of slightly less and more volume with the shape and atoms relaxed, at 0 K", "program": "dft", "known_error": "In our tests of r²SCAN on nine mostly stiff crystals without moments, the gap's dE/d ln V was on average 1.0 eV from the measured one and its dE/dP 7 meV per GPa, though a soft crystal's error per GPa can be many times that, and those tests say nothing of a magnet's slopes."}, "notes": ["The remaining notes are on the crystal's structure and ground state.", "r²SCAN can choose the wrong magnetic order, or give one to a crystal that really has none."], "caution": "Some of these results are doubtful; see the notes after them.", "values": {"gap_slope_with_pressure_meV_per_GPa": null, "gap_slope_with_log_volume_eV": null, "least_direct_gap_slope_with_log_volume_eV": null, "log_moment_slope_with_log_volume": 0.08, "hydrostatic_bulk_modulus_GPa": 59.6}, "structure": {"cell": {"a": 15.765, "b": 6.094, "c": 6.123}, "sites": [["Ag", "4a", 0, 0, 0], ["Ba", "8d", 0.344, 0, 0], ["F", "8d", 0.1311, 0, 0], ["F", "8e", 0.25, 0.2481, 0.25], ["F", "8f", 0, 0.1829, 0.6422]], "relaxed_in": "r²SCAN", "starting_structure": "a guess, made by putting other elements into another crystal's structure, and relaxing or resizing it with learned potentials"}, "ground_state": {"method": "r²SCAN", "program": "dft", "energy_above_hull_meV_per_atom": 14, "band_gap_eV": 1.06, "magnetic_order": "ferromagnetic", "kind_of_order_is_decided_in_this_method": false}, "notes_on_the_results": {"notes": ["With 2% less and more volume (steps of 0.02 in ln V), and the shape and atoms relaxed, in the same magnetic order, the pressure changes by +1.26 and −1.13 GPa, which is a bulk modulus of 59.6 GPa. Each 1% of volume changes a by 0.22%, b by 0.29% and c by 0.49%.", "The r²SCAN gap changes by −42 meV when squeezed and by +23 meV when stretched. Those make no single slope. The squeezed side alone gives a dE/d ln V of 2.12 eV and the stretched side 1.16, and neither counts as a result.", "The least direct gap changes by −63 meV when squeezed and by +71 meV when stretched. Those make no single slope. The squeezed side alone gives a dE/d ln V of 3.13 eV and the stretched side 3.55, and neither counts as a result.", "The integral of the spin density's size, which is 0.12 μB per atom, changes by −0.14% when squeezed and by +0.16% when stretched, so d ln m/d ln V is 0.08. The net moment doesn't change.", "A small strain leads to a lower energy, so the structure may be unstable, and these results are for it with its symmetry kept.", "The remaining notes are on the crystal's structure and ground state.", "The magnetic order is undecided, since the lowest states are too close to rank with confidence.", "Without a U, the gap in r²SCAN of a compound with moments on an open d shell can be several times too narrow."]}, "run_times": {"this_property": ["r²SCAN relaxation in a fixed cell, 8 runs (18 atoms, 144 k-points, spin-polarised): from 10 s (1 step) to 59 s (5 steps) on 16 vCPUs, summing to 4.0 min.", "r²SCAN single point with band energies, 3 runs (18 atoms, 144 k-points, spin-polarised): from 11 s (bands at 39 k-points) to 53 s (bands at 55 k-points) on 16 vCPUs, summing to 75 s.", "Together these used 84 vCPU-minutes."]}}